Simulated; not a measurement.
{"formula": "Ra2GeF8", "space_group": "C2/m", "property": "electric field gradients and quadrupole couplings", "method": {"name": "r²SCAN", "program": "dft", "known_error": "In our tests on 74 crystals, 83 quadrupole couplings of various elements lay typically 10% from the measured ones, and within 25% four times in five, though small ones can be far off."}, "notes": ["The gradients are for atoms at rest. Vzz is the tensor's principal value of largest size. A coupling is the size of eQVzz/h, for the isotope's tabulated quadrupole moment Q (Stone, IAEA, INDC(NDS)-0833, 2021). A site's number counts its element's sites in the structure's order.", "We haven't compared a gradient at Ra with measurement, so the known error doesn't cover it.", "The values leave out spin–orbit coupling.", "The remaining notes are on the crystal's structure and ground state.", "Nearly all the compounds of Ra from which the hull is built are copies of like elements' compounds, so a missing competing phase is likelier than usual.", "The gap of a halide in r²SCAN is typically 25 to 35% too narrow, by our tests."], "structure": {"cell": {"a": 6.335, "b": 15.464, "c": 4.743, "beta": 129.53}, "sites": [["Ra", "4g", 0, 0.3408, 0], ["Ge", "2a", 0, 0, 0], ["F", "4h", 0, 0.2428, 0.5], ["F", "4i", 0.2174, 0, 0.8768], ["F", "8j", 0.2114, 0.0844, 0.3225]], "relaxed_in": "r²SCAN", "starting_structure": "a guess, made by putting other elements into another crystal's structure, with its cell estimated from like compounds, by learned potentials and a fit to DFT's volumes"}, "values": {"sites": {"Ra": {"Vzz_1e21_V_per_m2": -28.4, "asymmetry": 0.53}, "Ge": {"Vzz_1e21_V_per_m2": 1.62, "asymmetry": 0.6, "Vzz_axis": "at 63° to its shortest bond (to F)", "isotope": "73Ge", "quadrupole_coupling_size_MHz": 7.68, "highest_NQR_line_MHz": 1.24}, "F1": {"Vzz_1e21_V_per_m2": 1.62, "asymmetry": 0.03}, "F2": {"Vzz_1e21_V_per_m2": 12.8, "asymmetry": 0.24}, "F3": {"Vzz_1e21_V_per_m2": 13.4, "asymmetry": 0.1}}}, "ground_state": {"method": "r²SCAN", "program": "dft", "energy_above_hull_meV_per_atom": 15, "magnetic_order": "none"}, "notes_on_the_results": {"notes": ["By Löwdin's projections, Ge's p orbital along the axis of Vzz holds 0.46 electrons, and the two across it 0.47 each on average. These counts move charge from anions to cations, so they compare only between sites with like neighbours, and to about 0.03 electron. In our tests an imbalance of under 0.2 electron followed the gradient poorly."]}, "run_times": {"this_property": ["r²SCAN single point with electric field gradients (11 atoms, 216 k-points): 37 s on 4 vCPUs (Intel Xeon).", "r²SCAN single point (11 atoms, 216 k-points): 43 s on 4 vCPUs (Intel Xeon).", "Together these used 5.3 vCPU-minutes."]}}